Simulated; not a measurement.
{"formula": "ZnAlBS4", "space_group": "I-4", "property": "phonon spectrum", "method": {"name": "harmonic phonons by finite displacements in r²SCAN", "program": "The DFT code for the forces and phonopy 4.13 for the interpolation, with our own scripts for the force constants and sums", "known_error": "In our tests of r²SCAN on insulators without moments, the highest optical frequency at Γ, without any longitudinal shift, was typically 1.3% from the measured one (91 crystals) and the entropy at 298 K 1.2% (62), with nine in ten within about 6 and 4%, but one soft polar mode was 30% too low."}, "notes": ["The force constants are from frozen waves at 4 distinct wavevectors, on a superlattice that is at least 10 Å across.", "The LO–TO splitting is from Born charges and ε∞ found by perturbation theory with r²SCAN.", "The optical frequencies at Γ are without the shift of the longitudinal modes.", "The sums over the modes are given whether or not the crystal survives to each temperature, and leave out anharmonicity and thermal expansion.", "An instability between the calculated wavevectors could be missed, as could a weak one to a uniform strain.", "The Debye temperature is that of a Debye spectrum with the same mean frequency, and can lie far from the usual one, which rests on the sound waves.", "The dispersion's lines are in the reciprocal axes of the conventional cell, and run from Γ up to the wave that doubles the primitive cell. A point with * is interpolated, which is least sure for the lowest branches, and can make a real mode imaginary. At ζ = 0 the longitudinal modes have their shift for that direction.", "Wavevectors q are in the reciprocal axes of the conventional cell.", "The remaining notes are on the crystal's structure and ground state.", "The gap in r²SCAN is typically 20 to 30% too narrow, by our tests."], "structure": {"cell": {"a": 5.352, "c": 9.155}, "sites": [["Zn", "2a", 0, 0, 0], ["Al", "2b", 0, 0, 0.5], ["B", "2c", 0, 0.5, 0.25], ["S", "8g", 0.213, 0.2765, 0.36]], "relaxed_in": "r²SCAN", "starting_structure": "a calculated one, made by putting other elements into a structure from the Materials Project or the Crystallography Open Database and relaxing it with the learned potential PET-OMat"}, "values": {"has_imaginary_modes": false, "highest_frequency_cm-1": 682, "optical_frequencies_at_gamma_cm-1": [126, 126, 140, 211, 211, 245, 283, 325, 325, 332, 344, 415, 446, 446, 458, 592, 649, 649], "highest_longitudinal_frequency_at_gamma_cm-1": 681, "frequencies_at_zone_boundary_cm-1": {"q = (1/2, 0, 1/2)": [75, 107, 112, 120, 148, 169, 183, 205, 259, 263, 288, 313, 335, 359, 404, 444, 459, 479, 597, 666, 679], "q = (1/2, 1/2, 0)": [89, 93, 108, 125, 151, 155, 180, 195, 271, 274, 285, 314, 325, 387, 394, 452, 453, 468, 607, 662, 676], "q = (0, 0, 1)": [99, 99, 106, 151, 151, 186, 186, 186, 224, 278, 296, 309, 309, 372, 390, 450, 450, 485, 624, 682, 682]}, "dispersion_cm-1": {"(ζ, 0, 0)": {"ζ = 0": [0, 0, 0, 126, 133, 140, 211, 217, 245, 283, 325, 332, 332, 344, 415, 446, 458, 472, 592, 649, 681], "ζ = 1/4*": [56, 62, 82, 121, 135, 146, 200, 207, 245, 281, 309, 326, 340, 348, 410, 446, 456, 475, 593, 655, 679], "ζ = 1/2*": [90, 105, 110, 128, 148, 152, 181, 202, 256, 267, 293, 316, 331, 363, 398, 447, 459, 476, 599, 665, 679], "ζ = 3/4*": [101, 107, 108, 141, 153, 166, 175, 201, 245, 284, 284, 306, 318, 373, 387, 451, 459, 477, 615, 676, 681], "ζ = 1": [99, 99, 106, 151, 151, 186, 186, 186, 224, 278, 296, 309, 309, 372, 390, 450, 450, 485, 624, 682, 682]}, "(ζ, ζ, 0)": {"ζ = 0": [0, 0, 0, 126, 133, 140, 211, 217, 245, 283, 325, 332, 332, 344, 415, 446, 458, 472, 592, 649, 681], "ζ = 1/8*": [40, 47, 60, 127, 133, 140, 205, 211, 244, 284, 317, 324, 342, 346, 413, 447, 455, 473, 593, 653, 679], "ζ = 1/4*": [70, 86, 103, 123, 140, 142, 189, 198, 246, 285, 303, 317, 340, 359, 408, 450, 453, 473, 596, 663, 672], "ζ = 3/8*": [85, 103, 107, 123, 143, 159, 179, 192, 256, 284, 289, 313, 332, 375, 402, 452, 453, 470, 603, 665, 672], "ζ = 1/2": [89, 93, 108, 125, 151, 155, 180, 195, 271, 274, 285, 314, 325, 387, 394, 452, 453, 468, 607, 662, 676]}, "(0, 0, ζ)": {"ζ = 0": [0, 0, 0, 126, 126, 142, 211, 211, 245, 292, 325, 325, 332, 360, 415, 446, 446, 476, 622, 649, 649], "ζ = 1/4*": [38, 38, 54, 127, 127, 140, 208, 208, 243, 291, 323, 323, 332, 355, 412, 447, 447, 478, 622, 654, 654], "ζ = 1/2*": [71, 71, 98, 134, 134, 140, 201, 201, 238, 289, 318, 318, 321, 355, 406, 448, 448, 482, 623, 666, 666], "ζ = 3/4*": [92, 92, 108, 144, 144, 165, 191, 191, 231, 284, 302, 312, 312, 365, 397, 450, 450, 484, 624, 677, 677], "ζ = 1": [99, 99, 106, 151, 151, 186, 186, 186, 224, 278, 296, 309, 309, 372, 390, 450, 450, 485, 624, 682, 682]}}, "density_of_states": {"bin_width_cm-1": 40, "percent_of_modes": [0, 2, 12, 11, 10, 2, 7, 12, 7, 5, 3, 14, 0, 0, 1, 3, 9, 0]}, "mean_frequency_cm-1": 317, "mean_frequency_by_element_cm-1": {"Zn": 150, "Al": 334, "B": 586, "S": 287}, "debye_temperature_of_the_mean_frequency_K": 608, "widest_gap_cm-1": 107, "branch_groups": [{"branches": 8, "range_cm-1": [0, 217], "kinetic_energy_percent": {"S": 54, "Zn": 31, "Al": 13}}, {"branches": 7, "range_cm-1": [224, 415], "kinetic_energy_percent": {"S": 82}}, {"branches": 3, "range_cm-1": [444, 485], "kinetic_energy_percent": {"S": 54, "Al": 46}}, {"branches": 1, "range_cm-1": [592, 624], "kinetic_energy_percent": {"B": 86, "S": 13}}, {"branches": 2, "range_cm-1": [649, 682], "kinetic_energy_percent": {"B": 85, "S": 13}}], "zero_point_energy_meV_per_atom": 58.9, "vibrational_free_energy_meV_per_atom": {"50 K": 59, "100 K": 57, "200 K": 46, "298 K": 28, "600 K": -67, "1000 K": -248}, "vibrational_entropy_J_per_K_mol_atoms": {"50 K": 1.5, "100 K": 5.6, "200 K": 14.5, "298 K": 21.8, "600 K": 37.2, "1000 K": 49.5}, "isochoric_heat_capacity_J_per_K_mol_atoms": {"50 K": 3.5, "100 K": 9.1, "200 K": 16.5, "298 K": 20.0, "600 K": 23.5, "1000 K": 24.4}, "isochoric_specific_heat_at_298_K_J_per_g_K": 0.606, "mean_on_site_force_constant_N_per_m": {"Zn": 113, "Al": 209, "B": 235, "S": 190}, "rms_displacement_along_one_axis_at_298_K_Å": {"Zn": 0.097, "Al": 0.084, "B": 0.086, "S": 0.087}, "rms_displacement_along_one_axis_at_0_K_Å": {"Zn": 0.046, "Al": 0.05, "B": 0.058, "S": 0.05}, "rms_displacement_by_axis_at_298_K_Å": {"Zn": {"c": 0.102, "perpendicular to c": 0.094}, "Al": {"c": 0.089, "perpendicular to c": 0.082}, "B": {"c": 0.083, "perpendicular to c": 0.088}, "S": {"c": 0.091, "perpendicular to c": 0.085}}}, "ground_state": {"method": "r²SCAN", "program": "dft", "energy_above_hull_meV_per_atom": 28, "magnetic_order": "none"}, "notes_on_the_results": {"notes": ["The zone's boundary is listed only where a wave doubles the cell. The softest mode there has 45% of its kinetic energy on Zn and 43% on S. Zn moves furthest."]}, "run_times": {"this_property": ["r²SCAN single point, 51 runs: from 8 s (7 atoms, 128 k-points) to 29 s (14 atoms, 64 k-points) on 4 vCPUs, summing to 14 min.", "r²SCAN DFPT permittivity and Born charges with their ground state (7 atoms, 75 k-points, further k-points of its own for the field's response): 15 s on 4 vCPUs (AMD EPYC).", "phonopy, phonon spectrum and thermal properties from given force constants (7 atoms): 2 s on 4 vCPUs (AMD EPYC).", "phonopy, phonon density of states from given force constants (7 atoms): 2 s on 4 vCPUs (AMD EPYC).", "phonopy, phonon dispersion from given force constants (7 atoms): 2 s on 4 vCPUs (AMD EPYC).", "Together these used 59 vCPU-minutes."]}}